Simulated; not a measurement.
{"formula": "Ag2SiTeS4", "space_group": "P1", "property": "band gap under pressure", "method": {"name": "r²SCAN+rVV10, from cells of slightly less and more volume with the shape and atoms relaxed, at 0 K", "program": "dft", "known_error": "In our tests of r²SCAN on nine mostly stiff crystals without moments, the gap's dE/d ln V was on average 1.0 eV from the measured one and its dE/dP 7 meV per GPa, though a soft crystal's error per GPa can be many times that."}, "notes": ["The slopes leave out spin–orbit coupling, which can change them.", "The remaining notes are on the crystal's structure and ground state.", "r²SCAN+rVV10 puts Cu's and Ag's filled d levels too high, so such a compound's gap is typically 0.6 to 1.1 eV too narrow, and can close."], "caution": "Some of these results are doubtful; see the notes after them.", "structure": {"cell": {"a": 5.889, "b": 6.099, "c": 6.339, "alpha": 107.43, "beta": 114.64, "gamma": 106.56}, "sites": [["Ag", "1a", 0, 0, 0], ["Ag", "1a", -0.0415, 0.314, 0.5721], ["Si", "1a", 0.3673, 0.8743, 0.6655], ["Te", "1a", 0.6121, 0.4493, 0.2135], ["S", "1a", 0.0026, -0.1126, 0.3839], ["S", "1a", 0.3082, 0.8227, 0.9568], ["S", "1a", 0.4356, 0.5498, 0.5313], ["S", "1a", 0.7343, 0.2305, 0.8412]], "relaxed_in": "r²SCAN+rVV10", "starting_structure": "a calculated one from the Alexandria database"}, "values": {"gap_slope_with_pressure_meV_per_GPa": -15.1, "gap_slope_with_log_volume_eV": 0.56, "least_direct_gap_slope_with_log_volume_eV": null, "hydrostatic_bulk_modulus_GPa": 37.2}, "ground_state": {"method": "r²SCAN+rVV10", "program": "dft", "energy_above_hull_meV_per_atom": 59, "band_gap_eV": 1.33, "band_gap_with_spin_orbit_eV": 1.27, "magnetic_order": "none"}, "notes_on_the_results": {"notes": ["With 2% less and more volume (steps of 0.02 in ln V), and the shape and atoms relaxed, the pressure changes by +0.79 and −0.70 GPa, which is a bulk modulus of 37.2 GPa. Each 1% of volume changes a by −0.05%, b by 0.21% and c by 0.61%, and the angles too.", "The r²SCAN+rVV10 gap changes by −14 meV when squeezed and by +9 meV when stretched, so dE/d ln V is 0.56 eV and dE/dP is −15.1 meV per GPa.", "The least direct gap changes by +46 meV when squeezed and by −28 meV when stretched. Those make no single slope. The squeezed side alone gives a dE/d ln V of −2.30 eV and the stretched side −1.41, and neither counts as a result.", "A slope of under 1 eV in the volume is within the method's error, so even its sign is unsure.", "The remaining notes are on the crystal's structure and ground state.", "The crystal's relaxation moved far from the starting structure."]}, "run_times": {"this_property": ["r²SCAN+rVV10 relaxation in a fixed cell, 11 runs (8 atoms, 252 k-points): from 30 s (5 steps) to 54 s (9 steps) on 16 vCPUs (AMD EPYC), summing to 8.0 min.", "r²SCAN+rVV10 single point with band energies, 3 runs (8 atoms, 4×4×4 k-mesh): from 10 s (bands at 95 k-points) to 11 s (bands at 122 k-points) on 16 vCPUs, summing to 32 s.", "Together these used 2.3 vCPU-hours."]}}